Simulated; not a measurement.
{"formula": "LuNiC2", "space_group": "Amm2", "property": "sound speeds, the Debye temperature, and rough estimates of the thermal conductivity", "method": {"name": "Christoffel's equation for sound, starting from the crystal as relaxed in PBE", "program": "dft", "run_in": "PBE", "by_quantity": ["Debye temperature, longitudinal speed of sound, transverse speed of sound: PBE, from the elastic constants"], "in_general": "The elastic constants, from strained cells in the ground state's own method, give the speeds and the Debye temperature. Cahill's model gives the conductivity of a glass, and Slack's formula a rough one for the crystal, with no scattering calculated and the anharmonicity guessed from Poisson's ratio. In our test on 51 measured crystals, with r²SCAN's elastic constants, Slack's was typically off by a factor of 2.6, either way. The ground state's own program gives the stresses. Our own scripts fit the elastic constants to them, and apply the published formulas."}, "structure": {"cell": {"a": 3.478, "b": 4.492, "c": 5.954}, "sites": [["Lu", "2a", 0, 0, 0], ["Ni", "2b", 0.5, 0, 0.3891], ["C", "4e", 0.5, 0.1532, 0.7002]], "relaxed_in": "PBE", "starting_structure": "a calculated one from the Materials Project"}, "values": {"longitudinal_sound_speed_of_a_polycrystal_in_km/s": 5.68, "shear_sound_speed_of_a_polycrystal_in_km/s": 3.29, "Debye_mean_of_the_sound_speeds_in_km/s": 3.61, "highest_sound_speed_in_any_direction_in_km/s": 6.71, "lowest_sound_speed_in_any_direction_in_km/s": 2.95, "acoustic_impedance_of_a_polycrystal_in_MRayl": 52.3, "Debye_temperature_from_the_elastic_constants_in_K": 475, "least_lattice_thermal_conductivity_at_300_K_by_Cahill's_model_in_W/(m_K)": 1.14, "lattice_thermal_conductivity_at_300_K_by_Slack's_formula_in_W/(m_K)": null}, "notes_on_the_results": {"notes": ["Sound, from the elastic constants by the DFT code's PBE: in a polycrystal 5.68 km/s lengthwise and 3.29 in shear, from a bulk modulus of 164 GPa, a shear modulus of 99.5 GPa and a density of 9.20 g/cm³. Its acoustic impedance is 52.3 MRayl.", "The three waves' speeds in km/s are 4.83, 3.06 and 2.95 along a; 6.65, 3.77 and 2.95 along b; 6.06, 3.77 and 3.06 along c. Over all directions they range from 2.95 to 6.71.", "Debye temperature: 475 K, from a mean speed of 3.61 km/s, which is over the single crystal's directions and weights the slowest waves most.", "Cahill's model gives 1.14 W/(m K) at 300 K for the conductivity that its lattice would have as a glass, which is roughly the least that it could have.", "In PBE it is a metal, whose electrons carry and scatter heat, so Slack's estimate is left out."]}, "run_times": {"this_calculation": ["PBE relaxation in a fixed cell for the elastic constants, 6 runs (4 atoms, 8,400 k-points): from 88 s (5 steps) to 2.5 min (6 steps) on 16 vCPUs (AMD EPYC), summing to 12 min."]}}